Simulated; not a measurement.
{"formula": "CuAuAl2Se4", "space_group": "I-42m", "property": "electric field gradients and quadrupole couplings", "method": {"name": "r²SCAN", "program": "dft", "known_error": "These runs use's own PAW data, which differ from the ground state's."}, "notes": ["The gradients are for atoms at rest. Vzz is the tensor's principal value of largest size. A coupling is the size of eQVzz/h, for the isotope's tabulated quadrupole moment Q (Stone, IAEA, INDC(NDS)-0833, 2021).", "Spin–orbit coupling is left out, which can move the gradients at and beside Au. In our tests it moved some heavy elements' by next to nothing, and Bi's in Bi₂Se₃ by over half.", "The remaining notes are on the crystal's structure and ground state.", "r²SCAN puts Cu's and Ag's filled d levels too high, so such a compound's gap is typically 0.6 to 1.1 eV too narrow, and can close."], "values": {"sites": {"Cu": {"Vzz_1e21_V_per_m2": -2.39, "asymmetry": 0.0, "isotope": "63Cu", "quadrupole_coupling_size_MHz": 12.7, "highest_NQR_line_MHz": 6.37}, "Au": {"Vzz_1e21_V_per_m2": -5.51, "asymmetry": 0.0, "Vzz_axis": "along c", "isotope": "197Au", "quadrupole_coupling_size_MHz": 72.8, "highest_NQR_line_MHz": 36.4}, "Al": {"Vzz_1e21_V_per_m2": 0.84, "asymmetry": 0.0, "isotope": "27Al", "quadrupole_coupling_size_MHz": 2.97, "highest_NQR_line_MHz": 0.89}, "Se": {"Vzz_1e21_V_per_m2": -11.9, "asymmetry": 0.67}}}, "structure": {"cell": {"a": 5.612, "c": 11.615}, "sites": [["Cu", "2a", 0, 0, 0], ["Au", "2b", 0, 0, 0.5], ["Al", "4d", 0, 0.5, 0.25], ["Se", "8i", 0.2354, 0.2354, 0.1308]], "relaxed_in": "r²SCAN", "starting_structure": "a calculated one from the Alexandria database"}, "ground_state": {"method": "r²SCAN", "program": "dft", "energy_above_hull_meV_per_atom": 83, "magnetic_order": "none"}, "notes_on_the_results": {"notes": ["By Löwdin's projections in the DFT code, Au's d orbitals hold 9.83 electrons, and dxy + dx²−y² − (dxz + dyz)/2 − dz² is −0.01, with z along the axis of Vzz. These counts move charge from anions to cations, so they compare only between sites with like neighbours, and to about 0.03 electron. A positive imbalance makes Vzz more positive, but uneven p orbitals, which aren't counted, often outweigh it.", "The gradient at Au is less sure than the known error says. Those of linear gold(I) were 11 to 38% too small, and those of square-planar gold(III) up to 1.9 mm/s off, most of all where the measured one is near zero."]}, "run_times": {"this_property": ["r²SCAN single point with electric field gradients (8 atoms, 200 k-points): 24 s on 4 vCPUs (Intel Xeon).", "r²SCAN single point (8 atoms, 200 k-points): 17 s on 4 vCPUs (AMD EPYC).", "Together these used 2.7 vCPU-minutes."]}}